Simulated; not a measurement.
{"formula": "Ba4CeMn3O12", "space_group": "R-3m", "property": "dielectric response", "method": {"name": "r²SCAN+U (U = 1 eV on Ce and 1.7 eV on Mn) finite displacements for the vibrations and the Born charges, by forces and Berry phases, and HSE06 perturbation theory for the electronic permittivity, at 0 K, in its magnetic order and averaged over that order's domains", "program": "dft", "known_error": "In our tests of this method on magnetic insulators in which HSE06 gave a value, most of them with a U, the electronic permittivity was typically 5% from the measured one (12 crystals, whose mean errors reached 10%), and the static one typically 7% (15, many measured at room temperature, whose mean errors reached 21%)."}, "notes": ["The indices and the reflectance, at normal incidence, hold well below the gap and above the vibrations, and the polarisability is by Clausius and Mossotti's relation. A single permittivity is a mean over directions, and the single index and the reflectance follow from the mean electronic permittivity. The principal indices are listed lowest first, and the birefringence is their spread.", "Tensors have x along a and y in the plane of a and b, and a Born tensor is that of the atom at its site's listed position, with a row for each direction of the field. An element's sites are numbered in the structure's order.", "The listed frequencies are harmonic, at Γ and transverse, with each degenerate set given once. Stability away from Γ wasn't calculated.", "The remaining notes are on the crystal's structure and ground state.", "In our tests on oxides, the gap in r²SCAN with a U missed measured ones by 0.5 eV on average, and was about as often too wide as too narrow.", "r²SCAN+U can choose the wrong magnetic order, or give one to a crystal that really has none."], "caution": "Some of these results are doubtful; see the notes after them.", "values": {"static_permittivity": 23.3, "electronic_permittivity": 5.0, "ionic_permittivity": 18.3, "refractive_index": 2.24, "principal_refractive_indices": [2.166, 2.166, 2.367], "birefringence": 0.201, "reflectance_below_the_gap": 0.146, "electronic_polarisability_Å3_per_formula_unit": 38.3, "static_permittivity_tensor": [[19.2, 0, 0], [0, 19.2, 0], [0, 0, 31.3]], "electronic_permittivity_tensor": [[4.69, 0, 0], [0, 4.69, 0], [0, 0, 5.6]], "born_charges_e": [{"site": "Ba1", "mean": 2.86, "tensor": [[3.03, 0, 0], [0, 3.03, 0], [0, 0, 2.53]]}, {"site": "Ba2", "mean": 2.92, "tensor": [[3.03, 0, 0], [0, 3.03, 0], [0, 0, 2.7]]}, {"site": "Ce", "mean": 6.49, "tensor": [[6.32, 0, 0], [0, 6.32, 0], [0, 0, 6.83]]}, {"site": "Mn1", "mean": 3.31, "tensor": [[1.98, 0, 0], [0, 1.98, 0], [0, 0, 5.98]]}, {"site": "Mn2", "mean": 4.38, "tensor": [[3.8, 0, 0], [0, 3.8, 0], [0, 0, 5.54]]}, {"site": "O1", "mean": -2.27, "tensor": [[-2.27, 0.54, -0.04], [0.54, -1.65, 0.02], [0.11, -0.06, -2.89]]}, {"site": "O2", "mean": -2.75, "tensor": [[-3.28, 0.99, -1.46], [0.99, -2.14, 0.85], [-1.62, 0.93, -2.83]]}], "infrared_active_frequencies_cm-1": [80, 81, 90, 124, 148, 209, 210, 279, 323, 326, 408, 421, 424, 453, 542, 553, 608, 696], "permittivity_that_each_adds": [0.33, 4.11, 0.3, 3.23, 1.96, 1.29, 2.04, 0.17, 1.2, 0.12, 0.0, 0.59, 0.08, 0.92, 0.47, 1.29, 0.09, 0.06], "other_optical_frequencies_cm-1": [65, 79, 92, 101, 105, 118, 178, 225, 226, 267, 271, 348, 385, 398, 424, 522, 532, 571, 634, 767], "highest_polar_longitudinal_frequency_cm-1": 746}, "structure": {"cell": {"a": 5.815, "c": 28.768}, "sites": [["Ba", "6c", 0, 0, 0.1311], ["Ba", "6c", 0, 0, 0.2816], ["Ce", "3a", 0, 0, 0], ["Mn", "3b", 0, 0, 0.5], ["Mn", "6c", 0, 0, 0.4133], ["O", "18h", 0.1463, 0.8537, 0.4581], ["O", "18h", 0.1558, 0.8442, 0.6218]], "relaxed_in": "r²SCAN+U (U = 1 eV on Ce and 1.7 eV on Mn)", "starting_structure": "a measured one from the Crystallography Open Database"}, "ground_state": {"method": "r²SCAN+U", "program": "dft", "energy_above_hull_meV_per_atom": 0, "magnetic_order": "antiferromagnetic"}, "notes_on_the_results": {"notes": ["Perturbation theory here doesn't take r²SCAN with spin, so the electronic permittivity is HSE06's, on the same structure. The field's k-mesh was a little too coarse. So HSE06's response is corrected by half of the change that PBEsol+U shows from that mesh to a converged one, since HSE06's electronic permittivity changed by about that share in our tests. Uncorrected, the mean electronic permittivity is 4.96.", "Of the 18.3 that the ions add to the mean permittivity, 4.11 comes from the vibration at 81 cm⁻¹ (kinetic energy 49% Ba, 23% O, 17% Mn and 11% Ce), 3.23 from that at 124 cm⁻¹ (56% Ba, 25% O and 11% Ce) and 2.04 from that at 210 cm⁻¹ (51% Ce and 43% O). The lowest vibration that adds 0.1 or more is at 80 cm⁻¹ (74% Ba, 12% Ce and 10% O), and adds 0.33. The polar vibrations' mean frequency, weighted by what each adds and taken over inverse squares, is 128 cm⁻¹.", "The lowest optical vibration's kinetic energy is 52% O, 38% Ba and 10% Mn, and the highest one's 94% O.", "The structure's symmetry forbids piezoelectricity.", "A comparison in PBEsol, with a U of 3.9 eV on Mn, on the crystal relaxed again, gave no result. One of its runs stopped before its end. That relaxation, and any run in PBEsol with phonons or Berry phases, count in this record's times, but not in its values."]}, "run_times": {"this_property": ["r²SCAN+U finite-difference Γ-point phonons with their ground state (40 atoms, 36 k-points, spin-polarised): 2.2 h on 16 vCPUs (Intel Xeon).", "r²SCAN+U single point with Berry-phase polarisation, 3 runs (40 atoms, 75 k-points, spin-polarised): 34 to 45 s each on one H100 GPU, summing to 2.0 min.", "r²SCAN+U single point with Berry-phase polarisation, 34 runs (40 atoms, 75 k-points, spin-polarised): 4.0 to 17 min each on 16 vCPUs, summing to 6.1 h.", "HSE06 single point (40 atoms, 9 k-points, spin-polarised): 8.2 min on 16 vCPUs (Intel Xeon).", "HSE06 DFPT permittivity and Born charges with their ground state (40 atoms, 9 k-points, spin-polarised): 48 min on 32 vCPUs (AMD EPYC).", "PBEsol+U single point (40 atoms, 16 k-points, spin-polarised): 85 s on 4 vCPUs (AMD EPYC).", "PBEsol+U single point, 2 runs (40 atoms, 80 k-points, spin-polarised): 89 s to 1.9 min each on 16 vCPUs.", "PBEsol+U single point with band energies, 4 runs (40 atoms, 80 k-points, spin-polarised): from 2.2 min (bands at 42 k-points) to 5.9 min (bands at 40 k-points) on 16 vCPUs, summing to 16 min.", "PBEsol+U DFPT permittivity and Born charges with their ground state (40 atoms, 9 k-points, spin-polarised): 88 min on 4 vCPUs (AMD EPYC 7R43).", "PBEsol+U DFPT permittivity and Born charges with their ground state (40 atoms, 36 k-points, 48-point k-mesh for the field's response in a reduced basis, spin-polarised): 15 min on 32 vCPUs (Intel Xeon).", "PBEsol+U relaxation (40 atoms, 16 k-points, spin-polarised, 7 steps): 2.3 min on 16 vCPUs (AMD EPYC).", "PBEsol+U DFPT Γ-point phonons, permittivity and Born charges with their ground state, unfinished (40 atoms, 36 k-points, spin-polarised): 4.2 h on 16 vCPUs (Intel Xeon).", "Together these used 248 vCPU-hours and 2.0 min of an H100."]}}